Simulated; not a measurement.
{"formula": "Rb3PbCl5", "space_group": "Pnma", "property": "electronic permittivity and Born charges", "method": {"name": "HSE06 perturbation theory, with the ions held, on the structure from r²SCAN+rVV10", "program": "dft", "known_error": "In our tests of HSE06 on 19 crystals without moments, the electronic permittivity was typically 2% from the measured one, and at worst 35% too low."}, "notes": ["The indices and the reflectance, at normal incidence, hold well below the gap and above the vibrations, and the polarisability is by Clausius and Mossotti's relation. A single permittivity is a mean over directions, and the single index and the reflectance follow from the mean electronic permittivity. The principal indices are listed lowest first, and the birefringence is their spread.", "Tensors have x along a and y in the plane of a and b, and a Born tensor is that of the atom at its site's listed position, with a row for each direction of the field. An element's sites are numbered in the structure's order.", "The structure's stability wasn't tested in HSE06.", "The values leave out spin–orbit coupling.", "The remaining notes are on the crystal's structure and ground state.", "Without spin–orbit coupling, the gap in r²SCAN+rVV10 of a halide of Tl or Pb is typically about 10% too narrow.", "With spin–orbit coupling a gap in r²SCAN+rVV10 is usually too narrow, so it needn't be nearer the real one than the gap without."], "caution": "The crystal's structure or ground state is in some doubt; see the notes after the results.", "values": {"electronic_permittivity": 2.85, "refractive_index": 1.69, "principal_refractive_indices": [1.686, 1.688, 1.694], "birefringence": 0.007, "reflectance_below_the_gap": 0.066, "electronic_polarisability_Å3_per_formula_unit": 25.2, "electronic_permittivity_tensor": [[2.84, 0, 0], [0, 2.85, 0], [0, 0, 2.87]], "born_charges_e": [{"site": "Rb1", "mean": 1.21, "tensor": [[1.31, 0, -0.03], [0, 0.91, 0], [-0.07, 0, 1.42]]}, {"site": "Rb2", "mean": 1.26, "tensor": [[1.16, -0.02, -0.09], [-0.01, 1.5, 0.05], [-0.07, 0.13, 1.13]]}, {"site": "Pb", "mean": 2.93, "tensor": [[2.86, 0, 0.22], [0, 2.88, 0], [0.09, 0, 3.04]]}, {"site": "Cl1", "mean": -1.37, "tensor": [[-2.0, 0, 0.08], [0, -0.82, 0], [0.16, 0, -1.3]]}, {"site": "Cl2", "mean": -1.33, "tensor": [[-1.19, 0.24, -0.15], [0.29, -1.58, 0.42], [-0.21, 0.47, -1.23]]}, {"site": "Cl3", "mean": -1.31, "tensor": [[-1.05, 0.13, -0.16], [0.04, -1.41, 0.39], [-0.06, 0.37, -1.49]]}]}, "structure": {"cell": {"a": 8.517, "b": 15.721, "c": 8.269}, "sites": [["Rb", "4c", 0.0817, 0.25, 0.1392], ["Rb", "8d", 0.2397, 0.0466, 0.4695], ["Pb", "4c", 0.425, 0.25, 0.8552], ["Cl", "4c", 0.2256, 0.25, 0.521], ["Cl", "8d", 0.0549, 0.1152, 0.8228], ["Cl", "8d", 0.1089, 0.6238, 0.6301]], "relaxed_in": "r²SCAN+rVV10", "starting_structure": "a measured one from the Crystallography Open Database"}, "ground_state": {"method": "r²SCAN+rVV10", "program": "dft", "energy_above_hull_meV_per_atom": 0, "magnetic_order": "none"}, "notes_on_the_results": {"notes": ["The remaining notes are on the crystal's structure and ground state.", "The ground state's band edges weren't searched for again with spin–orbit coupling, so its gap with that may be too wide."]}, "run_times": {"this_property": ["HSE06 single point (36 atoms, 4 k-points): 30 s on 16 vCPUs (AMD EPYC).", "HSE06 DFPT permittivity and Born charges with their ground state (36 atoms, 4 k-points, further k-points of its own for the field's response): 4.5 min on 32 vCPUs (Intel Xeon).", "Together these used 2.5 vCPU-hours."]}}